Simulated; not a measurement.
{"formula": "MgZn2Br6·6H2O", "space_group": "Immm", "property": "Bader charges", "method": {"name": "r²SCAN+rVV10, with Bader's analysis of the density", "program": "our DFT code", "known_error": "In our tests on over 100 crystals, our DFT code's and VASP's mean charges of an element differed by 0.01 e in the median, and by about 0.3 e at most, in perchlorates, where our DFT code's match a calculation with all the electrons."}, "notes": ["Sites are numbered by element in the order of the structure's list, and are given only where an element's atoms differ by 0.05 e or more.", "A Bader charge is not an oxidation state: in a salt it's usually smaller, and in an alloy it also counts how the atoms share the space.", "Our own script averages the atoms' charges, and gives any maximum of the density on a bond between two like atoms of a non-metal or metalloid to those atoms.", "The remaining notes are on the crystal's structure and ground state.", "In a crystal of molecules, the gap in r²SCAN+rVV10 was typically 35 to 45% narrower than by G₀W₀ in our tests."], "values": {"mean_charges_e": {"Mg": 1.79, "Zn": 1.04, "O": -1.27, "H": 0.61, "Br": -0.59}, "charges_of_unlike_sites_e": {"Br1": -0.55, "Br2": -0.61}, "mean_basin_volumes_Å3": {"Mg": 4.6, "Zn": 13.8, "O": 18.6, "H": 2.4, "Br": 39.1}}, "structure": {"cell": {"a": 7.613, "b": 10.109, "c": 10.613}, "sites": [["Mg", "2a", 0, 0, 0], ["Zn", "4j", 0.5, 0, 0.3488], ["O", "4i", 0, 0, 0.193], ["O", "8n", 0.1878, 0.1465, 0], ["H", "8l", 0, 0.0784, 0.2457], ["H", "16o", 0.2632, 0.1615, 0.0725], ["Br", "4f", 0.2449, 0.5, 0], ["Br", "8l", 0, 0.3098, 0.2845]], "relaxed_in": "r²SCAN+rVV10", "starting_structure": "a calculated one from the Materials Project"}, "ground_state": {"method": "r²SCAN+rVV10", "program": "our DFT code", "energy_above_hull_meV_per_atom": 0, "magnetic_order": "none"}, "run_times": {"this_property": ["Our DFT code, r²SCAN+rVV10 single point with Bader charges (27 atoms, 96 k-points): 12 s on 16 vCPUs (AMD EPYC)."]}}